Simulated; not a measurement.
{"formula": "BaTiO3", "space_group": "P4mm", "property": "a dopant's or impurity's charge states, levels and formation energy", "of": {"defect": "La on Ba's site"}, "series": ["Guests on Ba's site in BaTiO3 (P4mm)", "La on Ba's site in different crystals"], "results": {"r²SCAN": {"method": {"name": "r²SCAN supercell at one k-point, searched from several starting structures in PBEsol, corrected for its size, and set against HSE06's band edges, with the energies of the states that are stable or nearly so from a larger supercell of 130 atoms", "program": "VASP 6.6.1 for the supercells and the alignment of the band edges, and our DFT code for the host's permittivities, gap in HSE06 and competing phases, with our own scripts for the search, the relaxations and the size correction", "known_error": "As it's run here, 16 levels of single donors were 0.12 eV from measured ones on average, or 39% of their mean depth. It gave no value for 4 more, which may be the harder ones. The tests of the method as it's run here weren't blind: the calculation, and our rules for which values count, were refined after results on those cases had been seen, though nothing was fitted to them. With earlier builds and no larger supercell, a blind test missed our pass mark on 20 donors, whose depths were 0.15 eV from measured ones on average (75% of the mean depth). Formation energies were checked only for 8 interstitial 3d metals in Si, and were 0.43 eV (16%) from measured ones on average, and mostly too low.", "formation_energies": "They are VASP's, all raised by 0.20 eV, which is our DFT code's difference from it on single points at a charge of +1, each with its own elements. That is because VASP's PAW files here are lighter."}, "values": {"host_band_gap_in_HSE06_eV": 3.31, "stable_charges": [1, 0], "further_charges_may_be_stable": true, "transition_levels": [{"charges": "+1/0", "rests_on": "a hydrogen-like model with r²SCAN's band mass", "above_valence_band_eV": 3.31, "below_conduction_band_eV": 0.0, "kind": "shallow donor"}], "formation_energy_with_fermi_level_at_valence_band_top_eV": {"+1": -3.24, "0": 0.07}, "formation_energy_with_fermi_level_in_mid_gap_eV": -1.58, "growth_for_these_energies": {"favours_the_defect": "most", "chemical_potentials_from_elements_at_0_K_eV": {"La": -2.74, "Ba": -1.7}, "in_equilibrium_with": ["solid Ba₂LaTi₃O₉ (structure by analogy)"]}}, "bader_charges": {"method": "Bader's partition of r²SCAN's density in our DFT code, on VASP's structures and spins, in units of e. They are usually much smaller than formal charges.", "by_the_cell's_charge": {"+1": {"guest": 2.2, "atom_that_it_replaces": 1.57, "nearest_neighbours": [{"element": "O", "count": 12, "mean_charge": -1.29, "in_the_perfect_crystal": -1.29}]}}}, "second_code": {"method": "Our DFT code repeated the stable states in r²SCAN as single points on VASP's structures and spins, with its own PAW files and its own energies of the elements. It then searched each for a lower electronic state, with the spin free and the atoms held. The structures, the band edges, any change in a larger supercell and any hydrogen-like estimate are taken from the first calculation, so those aren't checked.", "formation_energy_from_the_elements_in_mid_gap": {"VASP_eV": -2.83, "dft_eV": -2.62, "difference_as_percent": 7.3}, "search_by_charge": {"+1": "It found no state more than 0.05 eV lower."}}}, "HSE06": {"method": {"name": "HSE06 supercell at one k-point, with the atoms relaxed from where r²SCAN left them after a search in PBEsol, and corrected for its size, with r²SCAN's changes of energy in a larger supercell of 130 atoms", "program": "Our DFT code, after the semilocal runs in VASP 6.6.1, with our own scripts for the search, the relaxations and the size correction", "known_error": "As it's run here, 19 levels of single donors were 0.10 eV from measured ones on average, or 32% of their mean depth. It gave no value for 1 more, which may be the harder ones. The tests of the method as it's run here weren't blind: the calculation, and our rules for which values count, were refined after results on those cases had been seen, though nothing was fitted to them. With an earlier build of VASP, no larger supercell and the atoms held, a blind test missed our pass mark on 20 donors, whose depths were 0.13 eV from measured ones on average (59% of the mean depth)."}, "values": {"host_band_gap_eV": 3.35, "stable_charges": [1, 0], "further_charges_may_be_stable": true, "transition_levels": [{"charges": "+1/0", "rests_on": "a hydrogen-like model with r²SCAN's band mass", "above_valence_band_eV": 3.35, "below_conduction_band_eV": 0.0, "kind": "shallow donor"}]}}, "DD-RSH-CAM": {"method": {"name": "DD-RSH-CAM supercell at one k-point, with the atoms relaxed from where r²SCAN left them after a search in PBEsol, and corrected for its size, with r²SCAN's changes of energy in a larger supercell of 130 atoms", "program": "Our DFT code, after the semilocal runs in VASP 6.6.1, with our own scripts for the search, the relaxations and the size correction", "known_error": "As it's run here, 20 levels of single donors were 0.15 eV from measured ones on average, or 50% of their mean depth, and mostly too deep. The tests of the method as it's run here weren't blind: the calculation, and our rules for which values count, were refined after results on those cases had been seen, though nothing was fitted to them. With an earlier build of VASP, no larger supercell and the atoms held, a blind test missed our pass mark on 17 donors, whose depths were 0.19 eV from measured ones on average (79% of the mean depth)."}, "values": {"host_band_gap_eV": 4.31, "stable_charges": [1, 0], "further_charges_may_be_stable": true, "transition_levels": [{"charges": "+1/0", "above_valence_band_eV": 3.68, "below_conduction_band_eV": 0.64}], "capture_of_a_carrier": {"charge_before": 0, "captures": "hole", "zero_phonon_line_eV": 3.68, "relaxation_energy_eV": 1.1, "mean_phonon_energy_meV": 84, "huang_rhys_factor": 13.1, "classical_barrier_to_nonradiative_capture_eV": 1.5, "emission_peak_if_radiative_eV": 2.57, "emission_width_at_300_K_eV": 0.75}}}}, "agreement": "The functionals r²SCAN, HSE06 and DD-RSH-CAM agree that this defect can turn positive (a donor level), and that it is stable at a charge of +1 and 0. A level counts here however deep it is, and needn't dope the crystal. Further charges may be stable in each. The one level that can be compared is (+1/0): r²SCAN, HSE06 and DD-RSH-CAM put it 100%, 100% and 85% of the way up their gaps, and differ by 15% of the gap. In r²SCAN and HSE06 it is taken as shallow, with a hydrogen-like model's depth. These results aren't independent: the hybrids start from r²SCAN's structures and spins, or from each other's, and try no other charge, and r²SCAN takes HSE06's band edges.", "formation_energy_from_the_elements_in_mid_gap": {"about": "The guest comes from its element at 0 K, and any atom that it replaces returns to its own, so no compound limits their chemical potentials. The Fermi level is in the middle of HSE06's gap, and each method has its own lowest charge there. The elements have r²SCAN's structures and magnetic orders in each method, but for weak moments and moves worth under 0.05 eV, and any change that r²SCAN found in a larger supercell is added in each. Unless it's noted otherwise, the r²SCAN and rev-vdW-DF2 values are VASP's, shifted by our DFT code's difference from it on single points in r²SCAN. The HSE06 value comes from the same code and supercells as its levels, with no dispersion forces. The rev-vdW-DF2 value comes from single points in VASP on r²SCAN's structures and spins, at each charge within 0.5 eV of the lowest in r²SCAN. HSE06's and rev-vdW-DF2's formation energies haven't been checked against measurements. HSE06's value rests on elemental La, and a hybrid is poorly suited to a metal with partly filled d bands. The shift of VASP's values is 0.20 eV upwards.", "r²SCAN": {"program": "VASP, shifted towards our DFT code", "charge": 1, "energy_eV": -2.62}, "HSE06": {"program": "our DFT code", "charge": 1, "energy_eV": -2.67, "by_charge_with_fermi_level_at_valence_band_top_eV": {"+1": -4.34}}, "rev-vdW-DF2": {"program": "VASP, shifted towards our DFT code", "charge": 1, "energy_eV": -2.29}, "agreement": {"on_the_sign": "they agree", "spread_eV": 0.38, "spread_as_percent_of_the_mean_size": 15}}, "explaining_quantities": {"about": "These are for the first supercell, and the charges that came out stable, except those whose energy is only an estimate. Each functional relaxes from the last one's structure, and stops once it's predicted to gain under 8 meV more (16 in r²SCAN, after its first step), so distances may be a few hundredths of an Å off its own minimum, or still the last one's. One k-point can split bonds that should be equal, by as much as 6% for a soft centre in a narrow gap, and so a splitting of that size doesn't show a real distortion. A guest's move off its site may be false too. Orbitals are Kohn–Sham ones at the supercell's one k-point, which misses the band edges, and count from that functional's own valence-band top with no correction for the cell's charge, so they aren't transition levels. The nearest atoms needn't all be bonded.", "host_band_edges_on_r²SCAN's_structure_with_the_mean_potentials_aligned": {"r²SCAN": {"valence_band_top_eV": 0.0, "conduction_band_bottom_eV": 2.18}, "HSE06": {"valence_band_top_eV": -0.72, "conduction_band_bottom_eV": 2.58}}, "r²SCAN": {"moments_and_shares": "within VASP's atomic spheres", "nearest_atoms_of_the_replaced_atom_Å": {"O": [2.8, 2.8, 2.81, 2.81, 2.81, 2.81, 2.81, 2.81, 2.91, 2.91, 2.92, 2.92]}, "by_charge": {"+1": {"nearest_atoms_Å": {"O": [2.56, 2.58, 2.58, 2.58, 2.71, 2.73, 2.74, 2.75, 3.0, 3.01, 3.01, 3.03]}, "guest_off_its_site_Å": 0.17, "largest_move_of_a_host_atom_Å": 0.12, "the_cell's_moment_μB": 0, "highest_filled_orbital": {"eV": -0.24, "percent_on_the_guest": 0}, "lowest_empty_orbital": {"eV": 2.53, "percent_on_the_guest": 0}}}}, "HSE06": {"moments_and_shares": "Hirshfeld's and Voronoi's, in our DFT code", "nearest_atoms_of_the_replaced_atom_Å": {"O": [2.78, 2.79, 2.79, 2.79, 2.81, 2.81, 2.82, 2.82, 2.93, 2.93, 2.93, 2.94]}, "by_charge": {"+1": {"nearest_atoms_Å": {"O": [2.53, 2.55, 2.55, 2.56, 2.72, 2.74, 2.75, 2.76, 3.04, 3.04, 3.05, 3.06]}, "guest_off_its_site_Å": 0.19, "largest_move_of_a_host_atom_Å": 0.13, "the_cell's_moment_μB": 0, "highest_filled_orbital": {"eV": -0.24, "percent_on_the_guest": 0}, "lowest_empty_orbital": {"eV": 3.75, "percent_on_the_guest": 0}}}}, "DD-RSH-CAM": {"moments_and_shares": "Hirshfeld's and Voronoi's, in our DFT code", "nearest_atoms_of_the_replaced_atom_Å": {"O": [2.78, 2.79, 2.79, 2.79, 2.81, 2.81, 2.82, 2.82, 2.93, 2.93, 2.93, 2.94]}, "by_charge": {"+1": {"nearest_atoms_Å": {"O": [2.53, 2.55, 2.55, 2.55, 2.72, 2.74, 2.75, 2.76, 3.04, 3.04, 3.05, 3.06]}, "guest_off_its_site_Å": 0.18, "largest_move_of_a_host_atom_Å": 0.12, "the_cell's_moment_μB": 0, "highest_filled_orbital": {"eV": -0.23, "percent_on_the_guest": 0}, "lowest_empty_orbital": {"eV": 4.74, "percent_on_the_guest": 0}}, "0": {"nearest_atoms_Å": {"O": [2.48, 2.51, 2.52, 2.52, 2.66, 2.75, 2.79, 2.8, 3.07, 3.08, 3.13, 3.14]}, "guest_off_its_site_Å": 0.24, "largest_move_of_a_host_atom_Å": 0.14, "the_cell's_moment_μB": 1, "moment_on_the_guest_μB": 0.0, "highest_filled_orbital": {"eV": 1.92, "percent_on_the_guest": 0}, "lowest_empty_orbital": {"eV": 4.92, "percent_on_the_guest": 0}}}}}, "structure": {"host": {"relaxed_in": "r²SCAN", "relaxed_by": "our DFT code", "cell": {"a": 3.972, "c": 4.113}, "sites": [["Ba", "1a", 0, 0, 0], ["Ti", "1b", 0.5, 0.5, 0.4818], ["O", "1b", 0.5, 0.5, 0.0394], ["O", "2c", 0.5, 0, 0.5223]], "starting_structure": "a measured one from the Crystallography Open Database"}, "defect_in_r²SCAN": {"supercell_vectors_Å": [[-3.972, -7.944, -4.113], [3.972, -7.944, 4.113], [-7.944, 3.972, 4.113]], "the_16_nearest_atoms_from_the_guest_by_charge_Å": {"+1": [["O", -1.89, 0.0, -1.72], ["O", 0.02, -1.92, -1.73], ["O", 0.02, 1.92, -1.72], ["O", 1.93, 0.0, -1.71], ["O", -1.89, -1.91, 0.29], ["O", -1.9, 1.93, 0.3], ["O", 1.94, -1.92, 0.3], ["O", 1.94, 1.93, 0.3], ["O", -1.93, 0.01, 2.3], ["O", 0.03, -1.95, 2.29], ["O", 0.02, 1.97, 2.28], ["O", 1.98, 0.0, 2.29], ["Ti", -1.98, -2.0, -1.95], ["Ti", -1.99, 2.0, -1.95], ["Ti", 2.01, -1.99, -1.95], ["Ti", 2.01, 2.01, -1.95]]}}}, "notes": {"on all the methods": ["By its imaginary polar vibration the perfect crystal would distort at 0 K, and these numbers are for the undistorted form.", "Charges from +1 to −1 were calculated, in a supercell of 60 atoms whose images lie 9.8 Å apart. There, at one mean-value k-point, away from Γ, VASP relaxed 18 defect structures with PBEsol, and then, with r²SCAN, the best at each charge that the defect held. A relaxation stops, often at its first step in the second functional, once it is predicted to gain under 4 meV more in the first or 8 meV in the second (16 after its first step), and that gain is counted. One that runs out of steps may have up to 50 meV left. The size correction (after Kumagai and Oba) uses a static permittivity taken as 21 to over 200 by axis. In our DFT code's perturbation theory with r²SCAN a polar vibration is imaginary, at 130i cm⁻¹, so the crystal has no static permittivity of its own, and that vibration is taken as real and very soft. Of the structures in PBEsol, 4 began from random distortions, at a charge of +1. Where PBEsol left other forms near the best there, the lowest few were relaxed in r²SCAN too. That stage found no clearly lower state that is counted.", "Only the nearest neighbours are listed, so longer bonds may be left out.", "Every value leaves out spin–orbit coupling, which in r²SCAN hardly changes the host's gap.", "The host was relaxed with its symmetry kept. On a coarser k-mesh that both codes took, VASP's gap with the supercell's PAW files differs from our DFT code's in HSE06 by −0.095 eV (−2.9%), and in DD-RSH-CAM by −0.104 eV (−2.4%). The conduction-band bottom is set by our DFT code's gap, so depths below it from VASP's cells would change by as much against VASP's own.", "DD-RSH-CAM's share of exact exchange comes from the electronic permittivity in r²SCAN, and wasn't made self-consistent. Fitted to the screening in the random-phase approximation on r²SCAN's bands, its inverse range is 1.45 Å⁻¹.", "The search can still miss a lower structure. In 91 settled defects of a random sample, twelve further random starting structures at each charge that they held lowered the least energy at some Fermi level by over 0.1 eV in 11, in r²SCAN's first supercell. The median of those falls was 0.4 eV (17% of the gap), and the largest 1.9 eV. Counting unstable charges too, 27 of 424 states fell by over 0.1 eV. This record's values include no such further random structures.", "To scale any error here, 0.1 eV is 3% of this crystal's gap in HSE06. The tests and other runs of ours that the methods' notes cite mostly used earlier builds of the programs."], "on r²SCAN": ["Aligned by the mean electrostatic potential, HSE06's valence-band top lies 0.73 eV below r²SCAN's, and its conduction-band bottom 0.40 eV above r²SCAN's, whose gap is 2.18 eV with the supercell's settings. Unless it is said below, a deep level stays put while those edges move, so its depth changes by that edge's shift.", "With r²SCAN, VASP also relaxed the states that are stable or nearly so in a larger supercell, of 130 atoms whose images lie 12.6 Å apart, and corrected them likewise. That changed their energies by 0.00 eV at +1. The results include those changes, while the structures are the first cell's. Any other charge takes the change of the nearest one that was repeated. Counting from the valence-band top, the first cell alone gave (+1/0) shallow, under 0.01 eV from the conduction-band bottom by a hydrogen-like model.", "The level (+1/0) is shallow: no deeper state of its electron was found by a search that began in PBEsol, and a hydrogen-like model with a calculated band mass of 0.67 free-electron masses binds it by under 0.01 eV.", "At a charge of +1, it has 12 O at 2.56 to 3.03 Å, where Ba had 12 O at 2.79 to 2.93 Å.", "Where La has a partly filled d or f shell, its levels are less sure, since r²SCAN misplaces such a shell. At a charge of −1 the extra electrons spread widely from each of the search's usual starting structures that settled in PBEsol, whose conduction band lies too low. So four distorted starting structures were relaxed again at a k-point where that band lies 0.15 eV higher. None gave a settled structure with those electrons localised in the gap. A DX centre isn't ruled out.", "O₂ is taken as no richer than at 1000 K and 1 bar, and all else is at 0 K. With the Fermi level less than 3.24 eV above the valence-band top its energy is below zero, so it would form until it had pushed the Fermi level back.", "In such a compound of Ti, HSE06's gap may be too wide as well as too narrow, and the levels' depths err with it. The edges' error also passes into the formation energies of charged states, and of those with a shallow or localised carrier.", "The chemical potentials rest on energies at 0 K in r²SCAN, by our DFT code, of the elements, the host and any competing phases, each relaxed within its symmetry and searched for lower magnetic states in small cells. Those phases were picked from lists of known and predicted crystals by earlier calculations and learned potentials' estimates, so one may have been missed. Unmeasured cells that seem to be only the host with a little of the guest weren't counted.", "The formation energy depends only on the difference between the two chemical potentials, and other pairs may give the same.", "The potentials depend on a compound of which our lists have no measured structure. If it isn't really so stable, the defect would usually cost less."], "on HSE06": ["Our DFT code then relaxed the perfect cell and two of the defect's structures in HSE06, on the same lattice. The perfect cell's atoms moved by up to 0.03 Å, which gained 0.16 eV, and the defect's structures were given the same moves beforehand. The valence-band top and the gap of 3.35 eV are HSE06's by our DFT code for the crystal's own cell, whose atoms were relaxed likewise, but on a k-mesh and with its symmetry kept. That widened the gap by 0.04 eV.", "At each structure's end our DFT code searched for a lower electronic state, with the net spin free. The atoms were held in that search, so it can miss a state that is lower only once they have moved. For the states that count it found none more than 0.03 eV lower.", "With r²SCAN, VASP also relaxed the states that are stable or nearly so in a larger supercell, of 130 atoms whose images lie 12.6 Å apart, and corrected them likewise. That changed their energies by 0.00 eV at +1. HSE06 wasn't run in that cell, and its energies at those charges are given the same changes. Any other charge takes the change of the nearest one that was repeated.", "As the Fermi level rises through the gap, the defect's charge goes from +1 to 0. (+1/0) is shallow: no deeper state of its electron was found, and a hydrogen-like model with a calculated band mass of 0.67 free-electron masses binds it by under 0.01 eV. No negative state was found to be stable in the gap.", "Counting from the valence-band top, the study from r²SCAN's energies, in HSE06's gap of 3.31 eV on r²SCAN's structure, has (+1/0) shallow, under 0.01 eV from the conduction-band bottom by a hydrogen-like model.", "At a charge of +1, it has 12 O at 2.53 to 3.06 Å, where Ba had 12 O at 2.78 to 2.94 Å.", "In HSE06 some of the charge is in a band at a charge of 0, so that state is left out.", "The defect's own relaxation in HSE06 gained 0.03 eV at +1.", "Where La has a partly filled d or f shell, its levels are less sure, since its starting structures and spins come from semilocal functionals, and a hybrid too can misplace such a shell. At a charge of −1 the extra electrons spread widely from each of the search's usual starting structures that settled in PBEsol, whose conduction band lies too low. So four distorted starting structures were relaxed again at a k-point where that band lies 0.15 eV higher. None gave a settled structure with those electrons localised in the gap. A DX centre isn't ruled out.", "These further numbers aren't settled. A state at a charge of 0 isn't counted, since some of the charge is in a band. If it is counted, then by HSE06's own states, at +1 and 0, (+1/0) lies 0.18 eV inside the conduction band. The energy of so spread an electron depends on the cell. At its one k-point, the perfect crystal's lowest empty level lies 0.38 eV above the conduction-band bottom, and the electron gains up to 0.17 eV by exchange with itself.", "A shallow level's depth isn't the hybrid's own, since the model takes the mass and permittivity that the study in r²SCAN used. In such a compound of Ti, HSE06's gap may be too wide as well as too narrow, and the levels' depths err with it."], "on DD-RSH-CAM": ["Our DFT code then relaxed the perfect cell and two of the defect's structures in DD-RSH-CAM, on the same lattice. The perfect cell's atoms moved by up to 0.04 Å, which gained 0.24 eV, and the defect's structures were given the same moves beforehand. The valence-band top and the gap of 4.31 eV are DD-RSH-CAM's by our DFT code for the crystal's own cell, whose atoms were relaxed likewise, but on a k-mesh and with its symmetry kept. That widened the gap by 0.05 eV. DD-RSH-CAM's share of exact exchange falls from 100% at short range to 18% at long range, which is the inverse of the crystal's electronic permittivity, and is half way between at 0.3 Å. Where a band edge is made of d levels whose shell isn't full, DD-RSH-CAM's gap can be far too wide: by 1 to 3 eV in the monoxides from MnO to NiO (Liu et al., 2020, J. Phys.: Condens. Matter 32, 015502). In our tests it is 0.7 eV too wide in TiO₂, whose shell is empty, and in LiCoO₂, whose cobalt has no moment, it is 6.5 eV where HSE06 gives 4.2.", "At each structure's end our DFT code searched for a lower electronic state, with the net spin free. The atoms were held in that search, so it can miss a state that is lower only once they have moved. For the states that count it found none more than 0.03 eV lower.", "With r²SCAN, VASP also relaxed the states that are stable or nearly so in a larger supercell, of 130 atoms whose images lie 12.6 Å apart, and corrected them likewise. That changed their energies by 0.00 eV at +1. DD-RSH-CAM wasn't run in that cell, and its energies at those charges are given the same changes. Any other charge takes the change of the nearest one that was repeated.", "As the Fermi level rises through the gap, the defect's charge goes from +1 to 0. (+1/0) lies 3.68 eV above the valence-band top and 0.64 eV below the conduction-band bottom. No negative state was found to be stable in the gap.", "Counting from the valence-band top, the study from r²SCAN's energies, in HSE06's gap of 3.3 eV, has (+1/0) shallow, under 0.01 eV from the conduction-band bottom by a hydrogen-like model.", "At a charge of +1, it has 12 O at 2.53 to 3.06 Å, where Ba had 12 O at 2.77 to 2.95 Å. At a charge of 0, with one unpaired electron and 82% of the atoms' spin on one Ti, it has 12 O at 2.48 to 3.14 Å, where Ba had 12 O at 2.77 to 2.95 Å.", "The defect's own relaxation in DD-RSH-CAM gained 0.03 eV at +1 and 0.61 eV at 0.", "At a charge of 0 the defect can capture a hole from the valence-band top, which frees 3.68 eV. The atoms then move, by 1.6 amu^½ Å in mass-weighted distance, and give 1.10 eV to phonons, so the emission peaks at 2.57 eV. Of that relaxation, 0.31 eV is the correction for the cell's size, mostly for the ions' polarisation beyond it. The motion and its forces are only those within the cell. By the forces that set off that motion, the phonons' mean energy is 84 meV, and so the Huang–Rhys factor is 13. That makes the band 0.72 eV wide at half its height in the cold, and 0.75 eV at 300 K. The two states' parabolas cross 1.5 eV up, which is the classical barrier to capture without light. Any error in DD-RSH-CAM's gap passes into these energies. Stiff modes rule the phonons' mean energy, so the Huang–Rhys factor is a lower bound. This hybrid's light, as it's calculated here, wasn't checked against measurement.", "Where La has a partly filled d or f shell, its levels are less sure, since its starting structures and spins come from semilocal functionals, and a hybrid too can misplace such a shell. At a charge of −1 the extra electrons spread widely from each of the search's usual starting structures that settled in PBEsol, whose conduction band lies too low. So four distorted starting structures were relaxed again at a k-point where that band lies 0.15 eV higher. None gave a settled structure with those electrons localised in the gap. A DX centre isn't ruled out."]}, "run_times": ["HSE06 single point, with a search for lower states, in our DFT code (60 atoms): 219 s on 8 vCPUs (AMD EPYC).", "HSE06 relaxation, with a search for lower states, in our DFT code, 3 runs (60 atoms): 163 to 1,158 s each on 8 vCPUs (AMD EPYC).", "HSE06 band edges of the host in our DFT code (5 atoms): 8 s on 16 vCPUs (AMD EPYC).", "HSE06 relaxation of the host's own cell in our DFT code (5 atoms): 14 s on 8 vCPUs (AMD EPYC).", "HSE06 band edges of the host in our DFT code (5 atoms): 40 s on 8 vCPUs (Intel Xeon).", "DD-RSH-CAM single point, with a search for lower states, in our DFT code, 2 runs (60 atoms): 123 to 339 s each on 8 vCPUs (AMD EPYC).", "DD-RSH-CAM relaxation, with a search for lower states, in our DFT code, 3 runs (60 atoms): 299 to 2,208 s each on 8 vCPUs (AMD EPYC, Intel Xeon).", "DD-RSH-CAM band edges of the host in our DFT code (5 atoms): 9 s on 16 vCPUs (AMD EPYC).", "DD-RSH-CAM relaxation of the host's own cell in our DFT code (5 atoms): 21 s on 8 vCPUs (AMD EPYC).", "DD-RSH-CAM band edges of the host in our DFT code (5 atoms): 21 s on 8 vCPUs (AMD EPYC).", "HSE06 single point of a reference in our DFT code, 2 runs (1 to 4 atoms): 19 to 67 s each on 8 vCPUs (AMD EPYC).", "r²SCAN single point, with a search for lower states, in our DFT code, 2 runs (60 atoms): 29 to 36 s each on 8 vCPUs (AMD EPYC).", "r²SCAN single point of a reference in our DFT code, 2 runs (1 to 4 atoms): 2 to 5 s each on 8 vCPUs (AMD EPYC)."]}